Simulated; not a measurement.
{"formula": "C28H32N2O4S4", "space_group": "P-1", "property": "spin–orbit splittings at the band edges", "method": {"name": "r²SCAN with spin–orbit coupling", "program": "dft", "known_error": "In our tests on 11 semiconductors with no atom heavier than tellurium, r²SCAN's split-off energies were typically 5% under the measured ones (in Carrier and Wei, arXiv:cond-mat/0403409), while its gaps are usually too narrow, and its spin splittings have had only one test against measurement (Sakano et al., arXiv:1205.3005)."}, "notes": ["The bands, and so the gap, were made self-consistent with spin–orbit coupling, with no atom moved.", "The crystal has an inversion, which with time reversal keeps every level twofold, so no band's spins are split.", "Coordinates of k are in the reciprocal axes of the conventional cell.", "The remaining notes are on the crystal's structure and ground state.", "In a crystal of molecules, the gap in r²SCAN+rVV10 was typically 35 to 45% narrower than by G₀W₀ in our tests."], "values": {"r²SCAN_gap_without_the_coupling_eV": 3.64, "r²SCAN_gap_with_the_coupling_eV": 3.64, "valence_top_at": "zone-boundary point k = (0.5, 0, 0)", "conduction_bottom_at": "near k = (0.42, 0.42, 0.42)", "valence_spin_splitting_meV": 0, "valence_spin_splitting_coefficient_α_eV_Å": 0, "conduction_spin_splitting_meV": 0, "conduction_spin_splitting_coefficient_α_eV_Å": 0}, "structure": {"cell": {"a": 8.278, "b": 8.675, "c": 10.415, "alpha": 70.87, "beta": 67.74, "gamma": 76.7}, "sites": [["C", "2i", -0.0035, 0.0927, 0.2447], ["C", "2i", 0.0038, 0.0451, 0.1159], ["C", "2i", 0.0065, 0.1177, 0.871], ["C", "2i", 0.0122, 0.1622, 0.9855], ["C", "2i", 0.2785, 0.3913, 0.2425], ["C", "2i", 0.307, 0.1681, 0.1407], ["C", "2i", 0.3335, 0.5113, 0.2727], ["C", "2i", 0.3621, 0.951, 0.3916], ["C", "2i", 0.3613, 0.2447, 0.5975], ["C", "2i", 0.3933, 0.2891, 0.16], ["C", "2i", 0.3698, 0.5785, 0.8643], ["C", "2i", 0.4399, 0.7853, 0.4675], ["C", "2i", 0.4281, 0.6962, 0.8947], ["C", "2i", 0.5125, 0.524, 0.2185], ["H", "2i", 0.0107, 0.2104, 0.7706], ["H", "2i", 0.0212, 0.9826, 0.3274], ["H", "2i", 0.0222, 0.2894, 0.9725], ["H", "2i", 0.1354, 0.8469, 0.709], ["H", "2i", 0.2406, 0.5905, 0.3368], ["H", "2i", 0.2214, 0.9752, 0.4471], ["H", "2i", 0.2308, 0.5656, 0.9046], ["H", "2i", 0.2981, 0.1575, 0.5821], ["H", "2i", 0.3372, 0.1786, 0.0264], ["H", "2i", 0.3083, 0.3682, 0.5499], ["H", "2i", 0.3199, 0.2289, 0.7132], ["H", "2i", 0.3369, 0.7761, 0.9587], ["H", "2i", 0.3768, 0.687, 0.4681], ["H", "2i", 0.4042, 0.7823, 0.5809], ["H", "2i", 0.4278, 0.0497, 0.3867], ["H", "2i", 0.4373, 0.3868, 0.7587], ["O", "2i", 0.0039, 0.264, 0.4567], ["O", "2i", 0.0561, 0.5209, 0.7458], ["N", "2i", 0.1185, 0.2103, 0.2061], ["S", "2i", 0.0634, 0.3432, 0.3036], ["S", "2i", 0.3926, 0.955, 0.2081]], "relaxed_in": "r²SCAN+rVV10", "starting_structure": "a measured one from the Crystallography Open Database"}, "ground_state": {"method": "r²SCAN+rVV10", "program": "dft", "energy_above_hull_meV_per_atom": 188, "magnetic_order": "none"}, "notes_on_the_results": {"notes": ["Without the coupling, neither edge is a threefold level that lies clear of the other bands, so no split-off energy is given.", "The remaining notes are on the crystal's structure and ground state.", "Its volume ends 7% smaller than in the measured structure from which it began. The calculation leaves out thermal and zero-point expansion."]}, "run_times": {"this_property": ["r²SCAN single point, 2 runs (70 atoms): 7 s (18 k-points) and 17 s (75 k-points) on 16 vCPUs (AMD EPYC).", "r²SCAN single point with band energies, 2 runs (70 atoms, 18 k-points): 57 s (bands at 46 k-points) and 60 s (bands at 78 k-points) on 16 vCPUs (Intel Xeon).", "r²SCAN+SOC single point with band energies (70 atoms, 18 k-points, with a search for the band edges over many further k-points): 49 s on 16 vCPUs (AMD EPYC).", "Together these used 51 vCPU-minutes."]}}